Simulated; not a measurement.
{"material": "amorphous SiO₂/largely crystalline HfO₂ with an oxide layer of 50% Bi and 50% La", "family": "dipole layers between amorphous silica and largely crystalline hafnia", "design": {"dopant": "La", "codopant": "Bi", "share": 50}, "added_cations_1e14_per_cm2": {"Bi": 3.63, "La": 3.63}, "method": "Learned potentials made this structure. NEP89 quenched the two films, and PET-MAD relaxed them, and then, with every mass set to 25 u, melted the middle of the stack at 5000 K, held it at 3200 K for 4.5 ps, cooled it to 1400 K in 9 ps and then to 100 K, and relaxed it. r²SCAN at 500 eV (PAW, Γ point, dipole correction) then relaxed it for up to 12 steps, towards 0.12 eV/Å. Atoms tagged 0 stayed where the potentials put them, and those tagged 2 moved as one body. The undoped stacks' and crystalline oxides' values were calculated beforehand in the DFT code, with the same PAW files. A threshold shift is the vacuum step of a blank, which is the same stack with a layer of HfO₂, less this stack's.", "check_against_measurements": "This method missed its check: for six elements, differences between mean shifts were 0.32 V off, where 0.25 was allowed and predicting no change gives 0.44. That supports a large change's direction, and not its size. The other quantities are unchecked. No measured shift was compared for Bi.", "limits": "There is no silicon channel, gate metal or fixed charge, and the layer was put at the interface by hand. The potentials have no explicit long-range electrostatics. PET-MAD's energies favour large dipoles more than r²SCAN's do, so it probably exaggerates differences between layers. The slab's free faces can set its gap. The melt's height is fixed by an assumed volume for each oxide, which the added thickness mostly repeats.", "note": "This is one small glass. Its step scatters from glass to glass by 0.6 to 1.2 V, depending on the layer, so only the mean of many is a prediction. A state's shares are as the DFT code divides it among the atoms, and another division would give other shares.", "zero_of_the_shifts": "The blank only adds HfO₂ to HfO₂, which should shift nothing, yet its vacuum step lies 0.26 ± 0.05 V from that of the stack with no layer, for an unknown cause. So the zero of these shifts is unsure by about that much, and those from the blank were mostly more negative than the measured ones.", "threshold_shift_of_all_cells_V": {"mean": -0.727, "standard_error": 0.077, "cells": 128, "mean_from_the_stack_with_no_layer": -0.463}, "r2SCAN": {"vacuum_step_hafnia_less_silica_eV": -0.909, "slab_gap_eV": 4.086, "highest_filled_state_shares": {"Si": 0.0, "O": 0.94, "Hf": 0.01, "Bi": 0.01, "La": 0.03}, "lowest_empty_state_shares": {"Si": 0.02, "O": 0.47, "Hf": 0.1, "Bi": 0.4, "La": 0.02}, "threshold_shift_V": -0.509, "largest_force_left_eV_per_angstrom": 0.116, "dopants": {"Bi": {"effective_coordination_number": 3.88, "oxygen_bond_angstrom": 2.198, "share_of_its_oxygens_on_Si": 0.47, "share_of_its_oxygens_on_Hf": 0.59}, "La": {"effective_coordination_number": 5.97, "oxygen_bond_angstrom": 2.451, "share_of_its_oxygens_on_Si": 0.38, "share_of_its_oxygens_on_Hf": 0.67}}, "Si_O_Si_bridges": 40, "oxygens_on_one_Si": 16, "O_O_bonds": 0}, "structure_from_the_learned_potentials": {"cell_angstrom": [10.5, 10.5, 30.0], "elements": "Si O O Si Si Si Si O O Si Si O Si O O O O O O Si O O Si O O O O Si O Si O Si O O O O O O Si O O O Si O Si O Si Si O Si O Si Si O O Si O O O O O O O Si O Si O O O O O O O O O Hf Hf Hf O O O Hf O Hf O Hf O Hf Hf Hf O O O Hf O O Hf Hf O O Hf Hf O O O Hf O O Hf O O Hf O O O O O Hf Hf O O Hf O O Hf O O Hf Hf O O O O O O O O O O O Hf O O O O Bi La Bi O Bi O O O O O O La La Bi O O La O O", "tags": "00011000001101010111011001100101111101110100111110001101111001001010101012121222221222212211211211212121112211121121212211221222211121121121112211111111111111111111", "positions_angstrom": [[0.76, 0.581, 6.116], [4.452, 4.374, 8.282], [8.65, 3.185, 7.005], [2.423, 4.031, 15.287], [9.542, 3.801, 10.702], [4.683, 7.5, 6.815], [5.706, 1.906, 6.208], [0.191, 9.733, 6.822], [2.17, 0.05, 5.463], [8.631, 1.666, 6.416], [6.958, 5.45, 10.767], [4.099, 7.769, 10.698], [9.533, 9.768, 7.965], [2.654, 0.645, 13.409], [4.379, 6.017, 6.202], [0.273, 4.102, 11.717], [1.183, 1.844, 7.041], [0.869, 0.901, 11.392], [9.336, 2.211, 10.519], [8.287, 8.941, 15.317], [5.341, 3.475, 5.944], [5.359, 9.914, 9.626], [4.93, 3.037, 10.926], [3.704, 10.429, 7.718], [3.813, 7.754, 8.171], [3.198, 10.227, 10.991], [8.313, 4.682, 11.324], [9.352, 4.511, 7.608], [2.787, 3.875, 6.305], [0.619, 5.144, 12.947], [4.206, 8.718, 5.825], [10.258, 3.417, 16.579], [10.049, 10.195, 9.46], [2.02, 6.846, 18.983], [9.058, 3.02, 15.539], [8.318, 0.035, 15.603], [7.197, 1.58, 5.665], [6.499, 6.354, 12.016], [3.193, 4.372, 9.359], [6.071, 4.108, 10.422], [8.646, 0.603, 7.658], [3.586, 3.955, 10.86], [1.56, 3.396, 7.252], [2.054, 3.38, 8.798], [3.021, 7.378, 9.537], [1.841, 4.568, 13.879], [0.807, 7.792, 11.446], [2.019, 0.009, 12.057], [1.619, 8.044, 10.026], [7.62, 7.162, 7.964], [9.89, 1.242, 5.422], [4.726, 0.668, 8.748], [4.551, 9.332, 10.949], [2.962, 5.196, 16.331], [8.622, 8.436, 7.961], [9.86, 0.687, 10.784], [7.192, 6.572, 9.499], [4.522, 1.791, 9.945], [4.642, 8.071, 16.354], [9.582, 4.357, 9.205], [0.354, 4.46, 6.973], [9.748, 7.738, 11.247], [4.675, 0.869, 5.488], [4.265, 4.461, 6.657], [8.845, 0.018, 11.804], [3.661, 10.243, 6.093], [2.595, 5.844, 9.421], [8.454, 5.859, 7.38], [1.289, 6.464, 12.255], [5.608, 1.663, 7.825], [5.245, 2.52, 12.422], [6.298, 7.531, 7.077], [2.296, 5.109, 20.756], [6.516, 1.531, 24.575], [7.519, 5.043, 20.901], [5.078, 1.53, 23.05], [6.002, 1.715, 19.228], [10.334, 5.025, 23.045], [6.19, 10.279, 22.763], [8.961, 5.024, 24.514], [3.664, 6.785, 22.57], [10.328, 1.529, 23.046], [5.388, 9.317, 12.299], [5.076, 8.531, 23.055], [3.662, 10.283, 22.567], [7.664, 10.278, 24.147], [8.923, 3.27, 22.562], [3.733, 6.576, 20.387], [7.666, 6.777, 24.148], [7.667, 3.274, 24.145], [4.884, 1.627, 20.954], [4.473, 6.583, 18.478], [3.705, 8.535, 24.527], [8.041, 1.551, 16.865], [9.886, 6.801, 18.964], [8.916, 6.78, 22.563], [3.702, 10.37, 20.505], [8.602, 10.321, 20.35], [1.264, 8.53, 24.574], [10.031, 4.83, 20.727], [2.414, 6.78, 24.152], [8.415, 3.356, 20.507], [6.199, 3.278, 22.754], [10.014, 1.598, 20.665], [10.288, 4.886, 17.338], [3.402, 3.347, 20.438], [0.95, 3.277, 22.754], [6.522, 5.026, 24.575], [8.741, 6.434, 17.23], [5.662, 5.372, 14.738], [7.495, 8.584, 20.292], [2.415, 3.277, 24.149], [7.445, 1.519, 20.751], [2.096, 9.547, 19.763], [0.943, 6.779, 22.761], [4.581, 8.458, 20.814], [0.941, 10.28, 22.761], [0.876, 5.157, 19.304], [2.411, 10.281, 24.151], [8.957, 8.529, 24.518], [7.458, 3.134, 18.698], [8.408, 6.767, 20.484], [3.706, 1.53, 24.524], [3.672, 3.276, 22.566], [2.994, 7.146, 16.945], [6.191, 6.78, 22.764], [1.27, 5.027, 24.575], [10.328, 8.53, 23.047], [5.082, 5.027, 23.051], [6.288, 2.261, 16.43], [1.749, 3.428, 18.98], [2.48, 7.564, 14.93], [8.913, 10.28, 22.561], [4.59, 3.149, 18.808], [4.801, 0.056, 18.843], [6.517, 8.529, 24.578], [2.446, 1.541, 20.66], [7.388, 6.38, 18.6], [1.264, 1.533, 24.576], [1.322, 8.44, 17.135], [0.596, 8.514, 19.118], [3.714, 3.066, 15.11], [3.71, 5.028, 24.52], [8.956, 1.524, 24.52], [7.937, 8.22, 16.76], [4.547, 1.451, 14.073], [4.979, 7.284, 13.975], [1.167, 9.157, 15.068], [1.338, 9.045, 12.452], [7.843, 4.484, 14.131], [1.236, 3.157, 15.988], [7.421, 0.348, 18.439], [7.21, 8.447, 14.221], [9.803, 5.382, 13.872], [9.866, 10.031, 18.788], [7.769, 5.21, 16.112], [6.023, 8.55, 18.28], [5.546, 4.476, 17.002], [0.977, 1.351, 19.061], [4.786, 4.999, 20.931], [9.861, 2.304, 17.712], [7.77, 8.579, 11.869], [10.05, 8.503, 20.929], [9.749, 8.282, 14.956]]}, "structure_after_r2SCAN": {"cell_angstrom": [10.5, 10.5, 30.0], "elements": "Si O O Si Si Si Si O O Si Si O Si O O O O O O Si O O Si O O O O Si O Si O Si O O O O O O Si O O O Si O Si O Si Si O Si O Si Si O O Si O O O O O O O Si O Si O O O O O O O O O Hf Hf Hf O O O Hf O Hf O Hf O Hf Hf Hf O O O Hf O O Hf Hf O O Hf Hf O O O Hf O O Hf O O Hf O O O O O Hf Hf O O Hf O O Hf O O Hf Hf O O O O O O O O O O O Hf O O O O Bi La Bi O Bi O O O O O O La La Bi O O La O O", "tags": "00011000001101010111011001100101111101110100111110001101111001001010101012121222221222212211211211212121112211121121212211221222211121121121112211111111111111111111", "positions_angstrom": [[0.76, 0.581, 6.116], [4.452, 4.374, 8.282], [8.65, 3.185, 7.005], [2.569, 3.754, 15.018], [9.53, 3.754, 10.673], [4.683, 7.5, 6.815], [5.706, 1.906, 6.208], [0.191, 9.733, 6.822], [2.17, 0.05, 5.463], [8.631, 1.666, 6.416], [6.973, 5.403, 10.676], [4.102, 7.748, 10.679], [9.533, 9.768, 7.965], [2.761, 0.524, 13.257], [4.379, 6.017, 6.202], [0.266, 4.02, 11.664], [1.183, 1.844, 7.041], [0.888, 0.908, 11.315], [9.297, 2.175, 10.455], [8.534, 8.616, 14.933], [5.341, 3.475, 5.944], [5.405, 9.9, 9.59], [5.022, 2.997, 10.88], [3.704, 10.429, 7.718], [3.813, 7.754, 8.171], [3.157, 10.173, 10.8], [8.313, 4.664, 11.299], [9.352, 4.511, 7.608], [2.787, 3.875, 6.305], [0.596, 5.051, 12.904], [4.206, 8.718, 5.825], [10.486, 3.012, 16.195], [10.01, 10.156, 9.47], [2.195, 6.451, 18.563], [9.362, 2.528, 15.133], [8.62, -0.318, 15.318], [7.197, 1.58, 5.665], [6.426, 6.347, 11.826], [3.217, 4.336, 9.379], [6.142, 4.048, 10.283], [8.646, 0.603, 7.658], [3.68, 3.927, 10.866], [1.56, 3.396, 7.252], [2.054, 3.38, 8.798], [3.019, 7.344, 9.524], [1.861, 4.419, 13.726], [0.759, 7.727, 11.355], [2.037, -0.023, 11.934], [1.594, 7.981, 9.949], [7.62, 7.162, 7.964], [9.89, 1.242, 5.422], [4.726, 0.668, 8.748], [4.53, 9.32, 10.883], [3.058, 4.916, 16.071], [8.622, 8.436, 7.961], [9.864, 0.679, 10.781], [7.209, 6.57, 9.456], [4.505, 1.768, 9.934], [4.85, 7.787, 16.004], [9.582, 4.357, 9.205], [0.354, 4.46, 6.973], [9.709, 7.692, 11.089], [4.675, 0.869, 5.488], [4.265, 4.461, 6.657], [8.874, 0.02, 11.829], [3.661, 10.243, 6.093], [2.622, 5.806, 9.454], [8.454, 5.859, 7.38], [1.186, 6.411, 12.21], [5.608, 1.663, 7.825], [5.479, 2.445, 12.316], [6.298, 7.531, 7.077], [2.45, 4.668, 20.282], [6.649, 1.067, 24.097], [7.688, 4.564, 20.365], [5.211, 1.066, 22.571], [6.118, 1.22, 18.816], [10.467, 4.561, 22.567], [6.324, 9.814, 22.284], [9.094, 4.56, 24.035], [3.798, 6.321, 22.091], [10.461, 1.065, 22.568], [5.368, 9.362, 12.232], [5.209, 8.067, 22.576], [3.796, 9.819, 22.088], [7.797, 9.814, 23.669], [9.056, 2.805, 22.083], [3.884, 6.14, 19.931], [7.799, 6.313, 23.669], [7.8, 2.81, 23.667], [5.011, 1.156, 20.504], [4.669, 6.186, 18.047], [3.838, 8.071, 24.049], [8.196, 1.267, 16.429], [10.067, 6.373, 18.443], [9.05, 6.315, 22.084], [3.828, 9.898, 20.05], [8.741, 9.886, 19.891], [1.397, 8.066, 24.096], [10.191, 4.393, 20.219], [2.547, 6.315, 23.673], [8.592, 2.897, 19.996], [6.332, 2.814, 22.276], [10.182, 1.126, 20.216], [10.555, 4.528, 16.832], [3.532, 2.897, 19.967], [1.083, 2.813, 22.276], [6.655, 4.562, 24.096], [8.961, 6.026, 16.691], [6.027, 5.18, 14.486], [7.665, 8.149, 19.873], [2.548, 2.813, 23.67], [7.597, 1.09, 20.297], [2.172, 9.068, 19.522], [1.076, 6.315, 22.283], [4.747, 8.014, 20.355], [1.074, 9.816, 22.282], [1.058, 4.738, 18.814], [2.544, 9.816, 23.673], [9.09, 8.065, 24.039], [7.506, 2.645, 18.181], [8.585, 6.315, 19.978], [3.84, 1.066, 24.045], [3.805, 2.812, 22.087], [3.178, 6.874, 16.567], [6.324, 6.316, 22.285], [1.403, 4.563, 24.096], [10.461, 8.066, 22.569], [5.216, 4.563, 22.572], [6.538, 1.976, 15.648], [1.9, 2.98, 18.539], [2.698, 7.372, 14.587], [9.046, 9.816, 22.082], [4.719, 2.648, 18.337], [4.892, -0.387, 18.368], [6.65, 8.065, 24.099], [2.58, 1.088, 20.174], [7.604, 6.012, 18.12], [1.397, 1.069, 24.097], [1.626, 8.231, 16.826], [0.741, 8.085, 18.7], [3.938, 2.932, 14.779], [3.843, 4.564, 24.041], [9.09, 1.06, 24.042], [7.999, 7.749, 16.225], [4.8, 1.234, 13.91], [5.199, 7.133, 13.712], [1.358, 8.966, 14.784], [1.312, 9.01, 12.303], [7.848, 4.055, 13.914], [1.489, 2.706, 15.674], [7.538, -0.073, 17.974], [7.495, 8.294, 13.747], [9.782, 5.194, 13.856], [10.007, 9.598, 18.34], [7.973, 4.549, 15.971], [6.242, 8.142, 17.867], [5.733, 4.171, 16.774], [1.13, 0.907, 18.588], [4.933, 4.541, 20.437], [9.992, 2.046, 17.446], [7.732, 8.64, 11.447], [10.177, 8.005, 20.47], [10.02, 7.929, 14.768]]}, "run_times": ["melt and quench of 2 cells with the learned potential PET-MAD, 64 runs (164 atoms): 2,328 to 7,603 s each on 4 vCPUs (AMD EPYC, Intel Xeon).", "r²SCAN relaxation, 128 runs (164 atoms): 131 to 1,027 s each on 16 vCPUs (AMD EPYC, Intel Xeon).", "HSE06 single point, 4 runs (164 atoms): 417 to 1,067 s each on 16 vCPUs (AMD EPYC, Intel Xeon)."]}